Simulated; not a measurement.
{"formula": "MnCu2Zn", "space_group": "Pmn2_1", "property": "altermagnetism and spin splitting", "method": {"name": "r²SCAN", "program": "dft", "known_error": "Its classing of a given order agreed with a second analysis for all 137 antiferromagnets in our tests, so it is as sure as the calculated order and structure."}, "notes": ["In the calculated order, spins are parallel out to 3.58 Å, and opposed in all of the Mn–Mn pairs at 3.82 Å and in half at 4.57 Å. The real crystal's pattern can be another.", "The remaining notes are on the crystal's structure and ground state.", "The crystal's structure is within 0.1 Å of space group Imm2.", "A non-collinear magnetic order, of which none was calculated, may be lower.", "r²SCAN can give a metal moments that are too large, or that the real one lacks, and can choose the wrong order."], "caution": "The crystal's structure or ground state is in some doubt; see the notes after the results.", "values": {"is_altermagnet": false, "largest_spin_moment_within_a_sphere_μB": 3.86}, "structure": {"cell": {"a": 3.577, "b": 3.815, "c": 7.508}, "sites": [["Mn", "2a", 0, 0.2481, 0], ["Cu", "2a", 0, 0.2567, 0.4988], ["Cu", "2a", 0, 0.754, 0.7503], ["Zn", "2a", 0, 0.7495, 0.2471]], "relaxed_in": "r²SCAN", "starting_structure": "a calculated one from the Alexandria database"}, "ground_state": {"method": "r²SCAN", "program": "dft", "energy_above_hull_meV_per_atom": 34, "magnetic_order": "antiferromagnetic"}, "notes_on_the_results": {"notes": ["It isn't an altermagnet, since a translation takes one spin's atoms to the other's, which makes the two spins' bands the same at every k-point. None of the orders that were searched is one.", "The remaining notes are on the crystal's structure and ground state.", "The crystal's relaxation began in space group I-4m2 with 4 atoms in the primitive cell, and didn't keep that symmetry.", "Another structure of this formula, one built by analogy with a form of MnAu₂Zn, in space group Fm-3m, lies 8 meV per atom below the crystal.", "Against the structure on which the magnetic orders were first compared, the lowest one's relaxation strains the crystal by up to 4.8%."]}}